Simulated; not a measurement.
{"material": "amorphous Sn₅₉In₄₁ oxide", "family": "amorphous oxide semiconductors", "design": {"base": "Sn", "second": "In", "second_percent": 41, "third": null, "third_percent": 0, "fourth": null, "fourth_percent": 0}, "nominal_atomic_percent": {"In": 14.67, "O": 64.22, "Sn": 21.11}, "method": "One cell of this glass, which learned potentials quenched from the melt and DFT then relaxed. One cell's values scatter about the glass's. Springs kept the hot anions from pairing. So fast a quench leaves more disorder than a real glass has, and the composition may really crystallise or unmix. VASP then calculated the cells in r²SCAN+rVV10 at one k-point, without spin. A cell counts as relaxed if no force is over 0.15 eV/Å. A learned potential proposes how the ions follow a strain or a field, and directions in which it slides are pinned. That can leave one cell's modulus a fifth too high. The moduli are Voigt's averages, an upper bound. Neighbours are counted within 1.32 times the cation's usual distance to its three nearest anions, and their means are over the cations. The mean bond length averages each kind of bond's median. The formation energy is from the elements' crystals and molecules, whose runs had their own cutoff and k-meshes, with no correction. The electrons' responses are plain r²SCAN's. ε∞ is from our DFT code, by perturbation theory on a 3×3×3 mesh, with the cells as VASP had relaxed them. The ions' part of κ is VASP's, with Born charges from a finite field at one k-point. The spectrum is VASP's, of independent electrons on a 3×3×3 mesh, with the empty bands raised by HSE06's shift. Tauc's line is fitted where α is 30,000 to 200,000 per cm, and no gap is given where it ends well below the cells' lowest transitions. The index is at 633 nm, from our DFT code's ε∞, with that spectrum's dispersion.", "check_against_measurements": {"summary": "Against measurements on dense films and bulk glasses of oxides and oxynitrides, this method's mean error, and its root-mean-square error in a change, were: density 1% low and 5% (45 cases); Young's modulus 18% low and 21% (29 cases); index 1% high and 3% (34 cases); dielectric constant κ 3% low and 37% (76 cases); Tauc gap 13% low and 23% (31 cases, and 1 with no value). Over amorphous materials of all sorts, they were 1% high and 2% for 50 bond lengths, and 1% high and 13% for 53 coordination numbers. No formation energy or thermal conductivity was compared. Those cases had ε∞ from VASP's finite field at one k-point, so the index and κ with our DFT code's ε∞ haven't been compared with measurements.", "properties": {"density": {"bar": "met", "least_change_taken_as_resolved": "12%"}, "Young's modulus": {"bar": "missed, with an error in a change of 21% (23% among films), against a bar of 11% and 64% for predicting no change", "least_change_taken_as_resolved": "26%"}, "refractive index": {"bar": "missed, with an error in a change of 4.1% among films, against a bar of 3.5% and 19% for predicting no change", "least_change_taken_as_resolved": "7%"}, "dielectric constant κ": {"bar": "missed, with an error in a change of 37% (45% among films), against a bar of 15% and 90% for predicting no change", "least_change_taken_as_resolved": "57%"}, "mean bond length": {"bar": "missed, with an error in a change of 2.7% among films, against a bar of 2% and 22% for predicting no change", "least_change_taken_as_resolved": "4%"}, "mean coordination number": {"bar": "missed, with an error in a change of 13% (15% among films), against a bar of 10% and 69% for predicting no change", "least_change_taken_as_resolved": "17%"}}}, "atoms_in_the_cell": {"In": 14, "O": 63, "Sn": 21}, "density_g_per_cm3": 6.547, "youngs_modulus_gpa": 109.142, "mean_coordination": 5.771, "mean_bond_length_angstrom": 2.103, "formation_energy_ev_per_atom": -1.747, "static_dielectric_constant": 14.546, "refractive_index": 2.141, "tauc_gap_ev": 2.136, "bulk_modulus_gpa": 97.315, "shear_modulus_gpa": 41.559, "electronic_dielectric_constant": 4.329, "hse06_gap_between_levels_at_gamma_ev": 1.783, "failures": [], "structure_from_the_learned_potential": {"cubic_cell_side_angstrom": 10.906, "positions_angstrom": {"In": [[10.439, 9.572, 5.937], [0.439, 7.654, 9.402], [2.798, 8.144, 7.118], [5.377, 7.658, 9.953], [10.237, 3.074, 6.87], [2.556, 4.942, 8.221], [3.839, 1.592, 0.854], [3.256, 7.838, 1.971], [10.841, 10.323, 0.703], [8.302, 7.84, 0.168], [6.691, 10.731, 0.637], [4.948, 10.714, 3.7], [4.82, 2.992, 6.038], [10.067, 2.229, 3.065]], "O": [[2.41, 10.158, 7.898], [5.854, 1.365, 1.784], [3.938, 1.783, 7.675], [3.998, 4.811, 6.781], [10.433, 1.127, 10.435], [8.21, 2.709, 6.258], [10.019, 9.238, 3.859], [2.987, 4.749, 3.958], [8.755, 10.088, 1.193], [10.123, 3.171, 8.981], [3.973, 8.766, 0.24], [7.301, 5.675, 7.057], [10.347, 6.245, 8.212], [6.841, 9.978, 5.011], [0.414, 0.729, 2.327], [4.867, 0.239, 10.238], [3.618, 3.492, 1.524], [7.543, 6.662, 9.396], [4.53, 8.913, 8.466], [9.373, 7.71, 6.005], [7.509, 6.418, 4.419], [2.964, 2.212, 5.243], [6.447, 0.292, 7.47], [6.368, 6.839, 0.797], [1.062, 9.081, 2.091], [6.013, 1.742, 4.558], [4.722, 7.64, 6.182], [4.215, 10.57, 5.748], [0.015, 2.362, 4.986], [8.412, 3.617, 3.678], [0.881, 3.617, 2.787], [0.702, 8.269, 7.049], [6.294, 4.447, 2.029], [2.009, 3.779, 9.798], [0.995, 1.684, 7.525], [10.875, 6.266, 4.06], [9.642, 4.907, 6.027], [2.36, 6.903, 8.819], [1.156, 4.481, 6.552], [9.076, 0.006, 6.875], [5.047, 5.542, 9.534], [4.752, 6.836, 3.336], [2.289, 6.777, 5.625], [7.589, 3.969, 10.285], [3.345, 9.219, 3.505], [6.307, 9.642, 2.431], [1.294, 10.631, 5.257], [1.483, 6.619, 1.909], [8.606, 2.286, 1.448], [6.18, 3.157, 7.795], [3.328, 0.777, 2.701], [8.45, 0.776, 3.757], [9.386, 8.794, 9.046], [3.657, 5.959, 0.944], [8.415, 7.681, 2.361], [2.323, 0.895, 10.468], [5.05, 2.844, 10.402], [7.561, 0.984, 9.738], [1.226, 9.375, 10.228], [6.944, 9.232, 10.144], [7.21, 8.666, 7.5], [5.761, 4.48, 4.899], [10.296, 7.508, 0.499]], "Sn": [[6.631, 6.45, 2.72], [8.033, 10.19, 8.556], [7.625, 0.916, 5.645], [2.28, 4.843, 2.028], [6.967, 2.651, 2.774], [8.856, 2.46, 10.379], [10.646, 7.517, 2.58], [5.586, 9.362, 6.621], [5.018, 4.6, 0.467], [6.752, 4.828, 8.735], [8.194, 9.656, 3.183], [0.174, 6.42, 6.059], [5.533, 1.619, 8.883], [2.562, 0.718, 6.568], [8.591, 7.166, 7.729], [4.166, 6.01, 5.114], [3.116, 9.988, 9.774], [7.804, 4.676, 5.318], [1.024, 2.116, 9.462], [1.577, 3.571, 4.752], [1.785, 10.527, 3.31]]}}, "structure_relaxed_by_dft": {"cubic_cell_side_angstrom": 10.902, "positions_angstrom": {"In": [[10.442, 9.563, 5.941], [0.44, 7.638, 9.411], [2.804, 8.146, 7.128], [5.347, 7.655, 9.958], [10.236, 3.077, 6.868], [2.594, 4.933, 8.251], [3.832, 1.608, 0.848], [3.264, 7.826, 1.975], [10.838, 10.33, 0.699], [8.304, 7.834, 0.16], [6.672, 10.716, 0.631], [4.936, 10.708, 3.702], [4.817, 2.988, 6.023], [10.071, 2.241, 3.061]], "O": [[2.408, 10.168, 7.896], [5.859, 1.378, 1.756], [3.922, 1.794, 7.672], [4.013, 4.807, 6.783], [10.409, 1.128, 10.43], [8.215, 2.702, 6.249], [10.023, 9.226, 3.859], [2.983, 4.764, 3.944], [8.752, 10.075, 1.188], [10.095, 3.186, 8.986], [3.963, 8.78, 0.249], [7.294, 5.676, 7.043], [10.347, 6.235, 8.212], [6.853, 9.962, 5.014], [0.413, 0.735, 2.327], [4.856, 0.241, 10.224], [3.677, 3.493, 1.574], [7.564, 6.633, 9.401], [4.528, 8.908, 8.457], [9.377, 7.708, 6.011], [7.511, 6.422, 4.419], [2.954, 2.219, 5.23], [6.442, 0.287, 7.466], [6.355, 6.821, 0.787], [1.058, 9.074, 2.086], [6.012, 1.728, 4.548], [4.729, 7.641, 6.163], [4.216, 10.576, 5.753], [0.019, 2.373, 4.98], [8.42, 3.623, 3.676], [0.881, 3.62, 2.758], [0.71, 8.273, 7.064], [6.321, 4.448, 2.03], [1.986, 3.788, 9.843], [0.987, 1.69, 7.536], [10.888, 6.273, 4.072], [9.639, 4.907, 6.031], [2.367, 6.898, 8.829], [1.169, 4.478, 6.565], [9.075, 0.002, 6.883], [5.031, 5.542, 9.507], [4.753, 6.834, 3.33], [2.292, 6.773, 5.636], [7.522, 3.939, 10.284], [3.341, 9.212, 3.512], [6.304, 9.645, 2.434], [1.291, 10.633, 5.254], [1.495, 6.605, 1.92], [8.607, 2.307, 1.448], [6.187, 3.149, 7.778], [3.322, 0.768, 2.682], [8.456, 0.776, 3.756], [9.389, 8.798, 9.065], [3.667, 5.956, 0.911], [8.409, 7.675, 2.356], [2.305, 0.903, 10.472], [4.977, 2.864, 10.353], [7.553, 0.987, 9.736], [1.221, 9.368, 10.226], [6.928, 9.218, 10.136], [7.214, 8.659, 7.503], [5.762, 4.47, 4.88], [10.294, 7.445, 0.497]], "Sn": [[6.632, 6.451, 2.719], [8.027, 10.184, 8.559], [7.627, 0.91, 5.648], [2.298, 4.828, 1.999], [6.965, 2.647, 2.781], [8.836, 2.467, 10.381], [10.654, 7.505, 2.575], [5.588, 9.359, 6.617], [5.053, 4.604, 0.464], [6.738, 4.829, 8.717], [8.197, 9.653, 3.184], [0.185, 6.41, 6.073], [5.521, 1.622, 8.871], [2.554, 0.728, 6.563], [8.589, 7.156, 7.727], [4.166, 6.007, 5.111], [3.105, 9.994, 9.773], [7.803, 4.676, 5.312], [1.005, 2.123, 9.471], [1.573, 3.592, 4.743], [1.78, 10.522, 3.306]]}}, "run_times": ["melt and quench on the learned potential PET-MAD-S 1.6, 4 runs (98 atoms): 6,487 to 17,999 s each on 4 vCPUs (AMD EPYC).", "melt and quench on the learned potential PET-MAD-S 1.6, 2 runs (103 atoms): 4,149 to 4,386 s each on 16 vCPUs (AMD EPYC, Intel Xeon).", "r²SCAN response to a field in our DFT code, 4 runs (98 to 103 atoms): 29 to 35 s each on one H100."]}